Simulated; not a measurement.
{"formula": "Y2MnRu2", "space_group": "Immm", "property": "relaxed structure and formation energy", "method": {"name": "r²SCAN", "program": "dft", "known_error": "On magnetic metals in our tests, it missed measured formation enthalpies by 0.08 eV per atom and volumes by 2% on average. Its competing phases and elements may have used any of our builds. Put on one zero, their energies agreed within 0.13 meV per atom in nine of ten, but about one magnetic run in fifty ended in another state."}, "notes": ["A learned potential took the relaxation's first steps, and DFT finished it. No distortion of lower symmetry was looked for, except any that an order of spins or orbitals brings, so the crystal may be unstable against one.", "The hull is built from a list of measured and predicted phases of these elements, in the same method. Most of those were relaxed by a learned potential and then loosely by DFT, which in a few left the potential's cell as it was.", "In our tests the cohesive energies of 22 transition metals missed by 0.4 eV per atom on average, and a compound carries its elements' errors in proportion.", "The states at the Fermi level are averaged over about 0.1 eV.", "The formation energy is relative to hcp Y (ferromagnetic in r²SCAN, unlike the real metal; the moments lower that metal by about 40 meV per Y atom), antiferromagnetic δ-Mn (lower in r²SCAN than its usual form) and hcp Ru.", "Our list of phases has no other structure of this formula, so none was compared.", "r²SCAN can give a metal moments that are too large, or that the real one lacks, and can choose the wrong order."], "structure": {"cell": {"a": 4.224, "b": 5.608, "c": 8.478}, "sites": [["Y", "4i", 0, 0, 0.2942], ["Mn", "2b", 0, 0.5, 0.5], ["Ru", "4g", 0, 0.2752, 0]], "relaxed_in": "r²SCAN", "before_relaxation": {"source": "a calculated one from the Alexandria database", "space_group": "Immm", "cell": {"a": 4.117, "b": 5.632, "c": 8.665}, "sites": [["Y", "4i", 0, 0, 0.2948], ["Mn", "2b", 0, 0.5, 0.5], ["Ru", "4g", 0, 0.2687, 0]]}}, "values": {"formation_energy_eV_per_atom": -0.293, "energy_above_hull_meV_per_atom": 13, "cohesive_energy_eV_per_atom": 5.11, "band_gap_eV": 0.0, "states_at_fermi_level_per_eV_per_atom": 0.78, "unenhanced_sommerfeld_coefficient_mJ_per_K2_per_mol_of_atoms": 1.85, "density_g_per_cm3": 7.19, "volume_Å3_per_atom": 20.08, "magnetic_order": "antiferromagnetic", "kind_of_order_is_decided_in_this_method": true, "net_moment_μB_per_formula_unit": 0.0, "dimensions_of_bonding": 3, "is_polar": false, "nearest_neighbours_Å": {"Ru–Ru": 2.52, "Mn–Ru": 2.62, "Y–Ru": 2.93}, "neighbours": {"Y": "6 Ru (2 at 2.93 and 4 at 3.02 Å), 4 Mn (2 at 3.27 and 2 at 3.30 Å) and 5 Y (1 at 3.49 and 4 at 3.59 Å)", "Mn": "4 Ru at 2.62 Å and 8 Y (4 at 3.27 and 4 at 3.30 Å) [distorted icosahedron]", "Ru": "2 Ru at 2.52 and 3.09 Å, 2 Mn at 2.62 Å and 6 Y (2 at 2.93 and 4 at 3.02 Å)"}, "lowest_mixture_of_other_formulas": [{"formula": "Y3Mn2Ru4", "space_group": "P-1", "share_of_atoms": 0.45, "formation_energy_eV_per_atom": -0.303, "structure_is_by_analogy": true}, {"formula": "YMnRu", "space_group": "Imma", "share_of_atoms": 0.3, "formation_energy_eV_per_atom": -0.288, "structure_is_from": "our own calculations"}, {"formula": "Y3Ru2", "space_group": "I4/mmm", "share_of_atoms": 0.25, "formation_energy_eV_per_atom": -0.331, "structure_is_by_analogy": true}], "energy_above_that_mixture_meV_per_atom": 13}, "run_times": {"relaxation_and_ground_state": ["The learned potential PET-OMat, first guess at the structure, which DFT may not use (5 atoms): 8 s on 4 vCPUs (Intel Xeon).", "r²SCAN single point, 7 runs (spin-polarised): from 7 s (5 atoms, 96 k-points) to 27 s (10 atoms, 160 k-points, light settings) on 4 vCPUs, summing to 1.8 min.", "r²SCAN single point, 4 runs (10 atoms, spin-polarised): from 6 s (240 k-points, light settings) to 24 s (486 k-points) on 16 vCPUs (AMD EPYC), summing to 51 s.", "r²SCAN relaxation, 3 runs (spin-polarised): from 11 s (5 atoms, 480 k-points, 6 steps) to 30 s (10 atoms, 486 k-points, 5 steps) on 16 vCPUs (AMD EPYC), summing to 64 s.", "r²SCAN single point with band energies (10 atoms, 486 k-points, bands at 297 k-points, spin-polarised): 35 s on 16 vCPUs (AMD EPYC).", "Together these used 48 vCPU-minutes."]}}